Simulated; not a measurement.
{"formula": "YThPd2", "space_group": "Amm2", "property": "optical response and colour of a metal", "method": {"name": "r²SCAN", "program": "dft", "known_error": "In our tests on 21 metals, its reflectance near 633 nm missed the measured one by 4 percentage points in the median, but by 19 to 28 in copper, TiN and AuAl₂, and in an earlier test by 38 in VN."}, "notes": ["The spectrum is that of independent particles, without local fields or spin–orbit coupling. The free electrons' damping isn't calculated, but taken as 0.1 eV. The transitions between bands are smeared by 0.1 eV, and their lifetimes, which would smooth peaks and dips, are left out.", "A reflectance is a flat surface's at normal incidence, and the colour is that of its mirror reflection in daylight. They and ε are means over polarisations. The film is free-standing and has that mean ε, and the sunlight is AM1.5G. The sphere is far smaller than the wavelength, and a value for a range is a mean over photon energy.", "The lowest plasmon is taken as the first energy at which ε₁ rises through zero with an ε₂ under 2, or under 5 if that zero is sharp. The strongest peak of energy loss can lie far higher. Over 8 eV ε₁ often grazes zero, so the plasmon can be many eV wide, and another zero could have counted. Its energy hasn't been tested against measurement."], "values": {"unscreened_plasma_energy_of_free_electrons_eV": 4.09, "least_unscreened_plasma_energy_over_polarisations_eV": 3.68, "polarisation_of_plasmon_and_onset": "along a", "lowest_plasmon_eV": 12.14, "interband_onset_eV": null, "reflectance_percent": {"450 nm": 44, "550 nm": 49, "633 nm": 50, "650 nm": 49}, "permittivity_at_633_nm": {"ε1": -0.18, "ε2": 16}, "interband_ε2": {"0.5 eV": 79, "0.75 eV": 46, "1 eV": 26, "1.25 eV": 19, "1.5 eV": 17, "2 eV": 15, "3 eV": 10, "5 eV": 9.9}, "plasmonic_quality_−ε1/ε2_at_633_nm": 0.01, "colour_CIELAB": {"L*": 75, "a*": -1, "b*": 5, "C*": 5}, "sunlight_absorbed_by_an_opaque_piece_percent": 43, "daylight_through_a_10_nm_film_percent": 31, "width_of_hyperbolic_range_eV": 0.0, "absorption_of_a_small_sphere_in_water_um2_per_um3": {"400 to 700 nm": 19, "700 to 1350 nm": 7.3}, "mean_interband_ε2_from_800_to_2500_nm": 34}, "structure": {"cell": {"a": 4.557, "b": 3.79, "c": 10.853}, "sites": [["Y", "2a", 0, 0, 0], ["Th", "2b", 0.5, 0, 0.2733], ["Pd", "2a", 0, 0, 0.7266], ["Pd", "2b", 0.5, 0, 0.5494]], "relaxed_in": "r²SCAN", "starting_structure": "a calculated one from the Alexandria database"}, "ground_state": {"method": "r²SCAN", "program": "dft", "energy_above_hull_meV_per_atom": 0, "magnetic_order": "none"}, "notes_on_the_results": {"notes": ["The free electrons' plasma energy is 4.09 eV (4.5 along a, 4.0 along b and 3.7 along c). The plasmon is given for light polarised along a, where the crystal conducts best. That polarisation's ε₁ first rises through zero at 2.41 eV, but with an ε₂ of 11 that is too damped to count as a plasmon. The lowest zero that is sharp, or has little loss, is the plasmon at 12.14 eV.", "For light polarised along a, the ε₂ of the transitions between bands is already over 1 at 0.3 eV, the lowest energy that is looked at, so no onset is given. A clear window, in which it stays under 1 just above the plasmon, is looked for only where the plasmon lies under 5 eV.", "At 633 nm, by axis, ε is −1.1 + 13i along a, −1.5 + 18i along b and 2.1 + 16i along c. Depending on the polarisation, it reflects 48% along a, 53% along b and 48% along c, a contrast of 6 points by the unrounded values.", "The absorption of a small sphere of it in water has no strong, clear peak between 0.5 and 5 eV, but rises to 51 μm² per μm³ by 5 eV. The sphere's plasmon needs ε₁ near −3.5 and a small ε₂.", "From 4.27 eV to 4.99 eV, ε₁ is negative for one polarisation and positive for another, and that is the widest of several such stretches. But to count as hyperbolic it has to be larger in size than ε₂ in both, and no such range is 0.05 eV wide. Within that stretch it comes nearest at 4.85 eV, where ε is −1.3 + 12i along a, 1.1 + 9.7i along b and −0.48 + 8.7i along c."]}, "run_times": {"this_property": ["r²SCAN single point with independent-particle optics (4 atoms, 648 k-points, 324-point k-mesh for the optics, 85 bands, k·p interpolation between the k-points): 95 s on 4 vCPUs (Intel Xeon)."]}}